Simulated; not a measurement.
{"property": "hyperfine couplings of a paramagnetic defect, as ESR and ENDOR would see them", "host": "α-quartz SiO₂", "formula": "SiO2", "defect": "Ga on a site of Si next to Ga on a site of Si", "symbol": "Ga_Si–Ga_Si", "charge": -1, "spin_S": "1/2", "method": "Every coupling is calculated by DFT, and not measured, in the plane-wave PAW program VASP 6.6.1 (a patched build), with the tensors as in Szász, Hornos, Marsman and Gali (Phys. Rev. B 88, 075202). Each is under its method's name: the screened hybrid HSE06; DD-PBE0, an unscreened hybrid with a share of 1/ε∞ = 0.417 of exact exchange (with ε∞ from r²SCAN in our DFT code); the meta-GGA r²SCAN; or the GGA PBEsol. With less exact exchange a trapped carrier tends to spread further. The cell has 144 sites, on r²SCAN's lattice from our DFT code, with the Γ point alone, a cutoff of 405 eV and the PAW files Ga_d_GW, O and Si_GW. The starting structure and the spin came from an earlier search over sites, shapes and spins, in r²SCAN and HSE06 in our DFT code. HSE06 relaxed it at that spin, aiming at forces under 0.05 eV/Å. Each method was then made self-consistent at that one structure and spin, from HSE06's orbitals. The contact term includes VASP's perturbative term for the core's polarisation at O, which VASP finds with a GGA's potential in every method. It leaves out the frozen core's polarisation at Ga and Si. The calculation is scalar-relativistic, with no spin–orbit coupling, and so has no g shift and no orbital term. It has no vibrations either. Nuclear spins, moments and abundances are from EasySpin's table, after Stone (IAEA INDC(NDS)-0658 and 0650).", "lab_check": "For nuclei other than transition-metal guests' own, the method passed its check against 73 measured couplings of 45 centres: HSE06's median error in a coupling's size was 7%, with 65 within 30%. DD-PBE0's was 7%, r²SCAN's 10% and PBEsol's 19%. HSE06's median error in 16 measured quadrupole couplings' sizes was 8%, and 58 of 71 centres had the point group of their source's model. Signs weren't checked, and many of the measured values were read from abstracts or from others' tables. Another 8 measured centres have no finished calculation.", "known_error": "In tests in HSE06 on a few centres, the largest coupling of the atom with the most spin changed by up to 7% in a cell twice as large (5 centres, in SiC, AlN, Si₃N₄ and HfO₂), by up to 3% with a higher cutoff and finer grids (9 centres), and by under 1% when relaxed further (10). In the first two of those tests, weaker couplings changed by up to 11% and 6%. All of those were at the Γ point. For five more centres in smaller cells of InGaZnO₄, In₂O₃ and ZnO, three of them at a mean-value point, the higher cutoff and finer grids changed none by over 4%. In narrower gaps the spin reaches further, and the errors are larger: for Se⁺ in Si, in PBEsol, 512 sites on a mesh changed the nearest Si's coupling by about 20%, and a weaker one by over a factor of two. Each PAW file was tested on a few small radicals or free ions, against all-electron X2C in PySCF in the same functional, with the coupling's operator by our own code. Each isotope below has VASP's error in a for the worst test with s-like spin, and for the worst with pure p or d spin, whose a comes from polarisation alone, where there was such a test. Those errors are percentages of the all-electron HSE06 value, and a positive one lies on the side away from zero. With p or d spin, much of r²SCAN's and PBEsol's difference from HSE06 in a is this error in the core's treatment, so b and the atoms' spins compare the functionals more fairly. The field gradients weren't tested in that way. Quadrupole couplings of B, Zn, Ga, Ge and In may be somewhat off. Searching 61 defects again, with three times the random moves, found a lower state at 7 of their 183 stable charges (4%).", "definitions": "Couplings are for H = S·A·I, with the state's whole spin S, and include the sign of the isotope's magnetic moment. The isotropic part a is the contact term. The axial part b is half of the dipolar principal value of largest size, so an axial tensor has a + 2b along its axis and a − b across it. At g = 2, 28.0 MHz splits a line by 1 mT. Vzz is the electric field gradient's principal value of largest size, and η is |Vxx − Vyy|/|Vzz|. In the methods other than HSE06, b and Vzz are from the principal values whose axes lie nearest to HSE06's. An atom's spin is the net spin, in electrons, of all the space that is nearer to it than to any other atom, so a vacancy's is shared among its neighbours. The parts by angular momentum are those within its PAW sphere, which misses much of a diffuse orbital and can take in some of a neighbour's. Places are in Å from the defect's middle. They and the axes are in the Cartesian frame of the primitive cell below. A small v is a vacancy.", "structure_in_HSE06": {"in_words": "One Ga lies on a 4-fold site of Si, with 4 O at 1.77 to 1.92 Å. One Ga lies on a 4-fold site of Si, with 4 O at 1.78 to 1.90 Å. Those two atoms are 3.39 Å apart.", "atoms_as_element_x_y_z_spin": ["Ga 1.36 -0.24 0.98 -0.01", "Ga -1.36 0.24 -0.98 -0.01", "O 0.50 -1.73 1.40 0.00", "O 2.97 -0.48 0.27 0.01", "O -1.24 -0.97 -2.29 0.02", "O -1.86 1.85 -1.54 0.00", "O -2.26 -0.37 0.43 0.00", "O 1.20 1.04 2.22 0.02", "O 0.44 0.58 -0.48 0.95"]}, "spin_on_all_atoms_by_element": {"HSE06": {"Ga": -0.01, "O": 1.01, "Si": 0.0}, "DD-PBE0": {"Ga": -0.01, "O": 1.01, "Si": 0.0}, "r²SCAN": {"Ga": -0.01, "O": 1.01, "Si": 0.0}, "PBEsol": {"Ga": -0.01, "O": 1.01, "Si": 0.0}}, "isotopes": {"⁶⁹Ga": {"I": "3/2", "γ/2π_MHz/T": 10.248, "Q_barn": 0.171, "natural_abundance_percent": 60.108, "tests_on_radicals": {"with s-like spin": {"all_electron_a_in_HSE06_MHz": 1783, "VASP's_error_percent": {"HSE06": -1, "r²SCAN": -3, "PBEsol": 0}}, "with pure p spin": {"all_electron_a_in_HSE06_MHz": -310, "VASP's_error_percent": {"HSE06": 22, "r²SCAN": 31, "PBEsol": 5}}, "VASP's_error_in_b_in_HSE06_percent": -2}}, "¹⁷O": {"I": "5/2", "γ/2π_MHz/T": -5.774, "Q_barn": -0.0256, "natural_abundance_percent": 0.038, "tests_on_radicals": {"with s-like spin": {"all_electron_a_in_HSE06_MHz": -275, "VASP's_error_percent": {"HSE06": 3, "r²SCAN": 15, "PBEsol": 6}}, "with pure p spin": {"all_electron_a_in_HSE06_MHz": -58.8, "VASP's_error_percent": {"HSE06": 5, "r²SCAN": 69, "PBEsol": 19}}, "VASP's_error_in_b_in_HSE06_percent": 2}}, "²⁹Si": {"I": "1/2", "γ/2π_MHz/T": -8.465, "natural_abundance_percent": 4.6832, "tests_on_radicals": {"with s-like spin": {"all_electron_a_in_HSE06_MHz": -416, "VASP's_error_percent": {"HSE06": 1, "r²SCAN": -5, "PBEsol": 2}}, "with pure p spin": {"all_electron_a_in_HSE06_MHz": -145, "VASP's_error_percent": {"HSE06": 3, "r²SCAN": -15, "PBEsol": 8}}, "VASP's_error_in_b_in_HSE06_percent": -1}}}, "about_the_shells": "No symmetry was imposed on the runs. The approximate point group has those of the crystal's operations that keep the nearby atoms within 0.07 Å (0.2 Å in a flexible network, if its bonds match), and the main spins and their couplings within 15%, in HSE06 or on a mesh if one was run. Spins and tensors are averaged over it, since the supercell and its k-point often have less symmetry than the defect. Where they split like nuclei by more than that, the group found is too low. A shell is the nuclei of one element that lie about as far from the defect's middle and whose principal values match within about 5% of the largest, by symmetry or by chance. Its values are their mean, and its place, neighbours and axis are those of one of them. Only the defect's own atoms, those with the most spin and the most strongly coupled are given, and none that lies nearly as close to the defect's image in the next cell. The values are for one frozen structure, whose spin can be gathered on fewer atoms than ESR finds. A real centre that hops or tunnels between like distortions shows their average, and one on another of the host's sites may differ.", "approximate_point_group": "C1", "shells": [{"nucleus": "⁶⁹Ga", "count": 1, "role": "the defect's own", "place_Å": "-1.36 0.24 -0.98", "from_the_nearest_atom_with_the_most_spin_Å": 1.9, "neighbours": "4 O at 1.78 to 1.90 Å", "spin_on_each_atom": {"HSE06": -0.005, "DD-PBE0": -0.005, "r²SCAN": -0.007, "PBEsol": -0.006}, "spin_in_its_sphere_in_HSE06": {"s": -0.005, "p": -0.011, "d": 0.005}, "isotropic_a_MHz": {"HSE06": -79.9, "DD-PBE0": -79.3, "r²SCAN": -87.2, "PBEsol": -83.6}, "axial_b_MHz": {"HSE06": 1.66, "DD-PBE0": 1.73, "r²SCAN": 1.87, "PBEsol": 1.91}, "principal_values_in_HSE06_MHz": [-82.5, -80.5, -76.5], "axis_of_b_in_HSE06": "0.02 0.77 0.64", "quadrupole_coupling_eQVzz/h_MHz": {"HSE06": 34.7, "DD-PBE0": 36.0, "r²SCAN": 32.2, "PBEsol": 28.4}, "η_in_HSE06": 0.09}, {"nucleus": "⁶⁹Ga", "count": 1, "role": "the defect's own", "place_Å": "1.36 -0.24 0.98", "from_the_nearest_atom_with_the_most_spin_Å": 1.92, "neighbours": "4 O at 1.77 to 1.92 Å", "spin_on_each_atom": {"HSE06": -0.005, "DD-PBE0": -0.005, "r²SCAN": -0.008, "PBEsol": -0.007}, "spin_in_its_sphere_in_HSE06": {"s": -0.004, "p": -0.01, "d": 0.003}, "isotropic_a_MHz": {"HSE06": -67.6, "DD-PBE0": -66.6, "r²SCAN": -74.3, "PBEsol": -77.3}, "axial_b_MHz": {"HSE06": -1.41, "DD-PBE0": -1.63, "r²SCAN": -1.86, "PBEsol": -1.78}, "principal_values_in_HSE06_MHz": [-70.4, -67.4, -64.9], "quadrupole_coupling_eQVzz/h_MHz": {"HSE06": 40.5, "DD-PBE0": 42.3, "r²SCAN": 37.6, "PBEsol": 33.4}, "η_in_HSE06": 0.24}, {"nucleus": "¹⁷O", "count": 1, "role": "the one with the most spin in HSE06", "place_Å": "0.44 0.58 -0.48", "neighbours": "2 Ga at 1.90 to 1.92 Å", "spin_on_each_atom": {"HSE06": 0.949, "DD-PBE0": 0.975, "r²SCAN": 0.904, "PBEsol": 0.771}, "spin_in_its_sphere_in_HSE06": {"s": 0.013, "p": 0.737}, "isotropic_a_MHz": {"HSE06": -48.5, "DD-PBE0": -61.3, "r²SCAN": -103, "PBEsol": -24.9}, "core's_part_of_a_in_HSE06_MHz": 116, "axial_b_MHz": {"HSE06": -137, "DD-PBE0": -140, "r²SCAN": -132, "PBEsol": -111}, "principal_values_in_HSE06_MHz": [-323, 89.5, 88.0], "axis_of_b_in_HSE06": "-0.28 0.75 0.61", "quadrupole_coupling_eQVzz/h_MHz": {"HSE06": -15.0, "DD-PBE0": -15.4, "r²SCAN": -14.1, "PBEsol": -11.0}, "η_in_HSE06": 0.39}, {"nucleus": "¹⁷O", "count": 1, "place_Å": "1.20 1.04 2.22", "from_the_nearest_atom_with_the_most_spin_Å": 2.84, "neighbours": "1 Si at 1.59 Å and 1 Ga at 1.78 Å", "spin_on_each_atom": {"HSE06": 0.019, "DD-PBE0": 0.012, "r²SCAN": 0.033, "PBEsol": 0.066}, "spin_in_its_sphere_in_HSE06": {"s": 0.001, "p": 0.017}, "isotropic_a_MHz": {"HSE06": -5.12, "DD-PBE0": -5.18, "r²SCAN": -6.87, "PBEsol": -3.69}, "core's_part_of_a_in_HSE06_MHz": 2.8, "axial_b_MHz": {"HSE06": -3.78, "DD-PBE0": -2.54, "r²SCAN": -6.17, "PBEsol": -10.7}, "principal_values_in_HSE06_MHz": [-12.7, -1.36, -1.3], "axis_of_b_in_HSE06": "0.29 -0.10 0.95", "quadrupole_coupling_eQVzz/h_MHz": {"HSE06": -4.85, "DD-PBE0": -4.9, "r²SCAN": -4.5, "PBEsol": -4.28}, "η_in_HSE06": 0.36}, {"nucleus": "¹⁷O", "count": 1, "place_Å": "-1.24 -0.97 -2.29", "from_the_nearest_atom_with_the_most_spin_Å": 2.91, "neighbours": "1 Si at 1.58 Å and 1 Ga at 1.78 Å", "spin_on_each_atom": {"HSE06": 0.023, "DD-PBE0": 0.014, "r²SCAN": 0.037, "PBEsol": 0.065}, "spin_in_its_sphere_in_HSE06": {"p": 0.021}, "isotropic_a_MHz": {"HSE06": -0.98, "DD-PBE0": -1.88, "r²SCAN": -2.34, "PBEsol": 0.11}, "core's_part_of_a_in_HSE06_MHz": 3.49, "axial_b_MHz": {"HSE06": -4.45, "DD-PBE0": -3.08, "r²SCAN": -6.78, "PBEsol": -10.5}, "principal_values_in_HSE06_MHz": [-9.89, 3.49, 3.45], "axis_of_b_in_HSE06": "0.69 0.45 0.57", "quadrupole_coupling_eQVzz/h_MHz": {"HSE06": -5.12, "DD-PBE0": -5.17, "r²SCAN": -4.78, "PBEsol": -4.72}, "η_in_HSE06": 0.49}, {"nucleus": "²⁹Si", "count": 1, "place_Å": "-0.28 -2.12 -2.78", "from_the_nearest_atom_with_the_most_spin_Å": 3.62, "neighbours": "4 O at 1.58 to 1.63 Å", "spin_on_each_atom": {"HSE06": 0.0, "DD-PBE0": 0.0, "r²SCAN": 0.0, "PBEsol": 0.0}, "isotropic_a_MHz": {"HSE06": 1.12, "DD-PBE0": 0.87, "r²SCAN": 1.82, "PBEsol": 2.77}, "axial_b_MHz": {"HSE06": -0.31, "DD-PBE0": -0.31, "r²SCAN": -0.31, "PBEsol": -0.33}, "principal_values_in_HSE06_MHz": [1.51, 1.34, 0.51], "axis_of_b_in_HSE06": "0.23 0.74 0.64"}, {"nucleus": "²⁹Si", "count": 1, "place_Å": "3.78 0.15 -0.94", "from_the_nearest_atom_with_the_most_spin_Å": 3.4, "neighbours": "4 O at 1.59 to 1.62 Å", "spin_on_each_atom": {"HSE06": 0.0, "DD-PBE0": 0.0, "r²SCAN": 0.0, "PBEsol": 0.0}, "isotropic_a_MHz": {"HSE06": 0.56, "DD-PBE0": 0.39, "r²SCAN": 0.98, "PBEsol": 1.74}, "axial_b_MHz": {"HSE06": -0.36, "DD-PBE0": -0.37, "r²SCAN": -0.34, "PBEsol": -0.31}, "principal_values_in_HSE06_MHz": [0.95, 0.89, -0.15], "axis_of_b_in_HSE06": "0.99 -0.11 -0.13"}, {"nucleus": "²⁹Si", "count": 1, "place_Å": "2.19 2.16 2.74", "from_the_nearest_atom_with_the_most_spin_Å": 3.99, "neighbours": "4 O at 1.59 to 1.62 Å", "spin_on_each_atom": {"HSE06": 0.0, "DD-PBE0": 0.0, "r²SCAN": 0.0, "PBEsol": 0.0}, "isotropic_a_MHz": {"HSE06": 0.53, "DD-PBE0": 0.3, "r²SCAN": 1.55, "PBEsol": 3.4}, "axial_b_MHz": {"HSE06": -0.26, "DD-PBE0": -0.24, "r²SCAN": -0.27, "PBEsol": -0.31}, "principal_values_in_HSE06_MHz": [0.91, 0.67, 0.02], "axis_of_b_in_HSE06": "0.57 0.60 0.57"}], "agreement_between_methods": {"about": "Each is against HSE06. The overlap is 1 − Σ|s − s′|/Σ(|s| + |s′|) over all atoms, and is 1 where their spins are the same. The counts and the mean are over the shells above that have a principal value of 5 MHz or more in HSE06, and the mean is of the changes' sizes, in the principal value whose axis lies nearest to that of HSE06's largest.", "DD-PBE0": {"overlap_of_the_atoms'_spins": 0.97, "shells_with_the_same_sign_of_a": "5 of 5", "same_strongest_shell": true, "mean_change_in_the_largest_principal_value_percent": 9}, "r²SCAN": {"overlap_of_the_atoms'_spins": 0.95, "shells_with_the_same_sign_of_a": "5 of 5", "same_strongest_shell": true, "mean_change_in_the_largest_principal_value_percent": 29}, "PBEsol": {"overlap_of_the_atoms'_spins": 0.82, "shells_with_the_same_sign_of_a": "4 of 5", "same_strongest_shell": true, "mean_change_in_the_largest_principal_value_percent": 51}}, "host_crystal": {"space_group": "P3_221", "primitive_cell_Å": ["4.9192 0.0000 0.0000", "-2.4596 4.2602 0.0000", "0.0000 0.0000 5.4160"], "supercell_matrix": [[-2, 1, 0], [-2, -3, 0], [2, 1, 2]], "nearest_image_Å": 13}, "run_times": ["a rough start in PBEsol or PBEsol+U, an HSE06 relaxation, and the couplings in HSE06 and then in the three other methods, in VASP (144 atoms): 3,734 s on 16 vCPUs (AMD EPYC)."]}